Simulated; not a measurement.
{"formula": "TiNiAs", "space_group": "Pnma", "property": "vacancy", "of": {"defect": "As vacancy", "charge": 0}, "method": {"name": "r²SCAN supercell, relaxed in a fixed cell", "program": "dft", "known_error": "In 25 pure metals the vacancy's energy was 0.3 eV from the measured one on average and up to 1.1 eV off; no alloy or metallic compound was checked, and of magnetic compounds only two oxides, whose O vacancies were 0.3 and 0.9 eV too high."}, "notes": ["It is in a supercell of 48 atoms that repeats every 9.4 Å.", "In the compound the chemical potential of As is at most its element's, and wherever it is lower, the vacancy costs less by as much."], "caution": "Some of these results are doubtful; see the notes after them.", "values": {"formation_energy_with_its_atom_put_in_its_element_eV": 3.09, "the_same_with_no_atom_moved_eV": 3.63, "element_as": "black As (space group Cmce, not its usual form)", "change_of_net_moment_muB": null}, "structure": {"cell": {"a": 6.213, "b": 3.702, "c": 7.101}, "sites": [["Ti", "4c", 0.0247, 0.25, 0.1778], ["Ni", "4c", 0.1485, 0.25, 0.565], ["As", "4c", 0.2683, 0.25, 0.8788]], "relaxed_in": "r²SCAN", "starting_structure": "a calculated one from the Materials Project"}, "ground_state": {"method": "r²SCAN", "program": "dft", "energy_above_hull_meV_per_atom": 0, "magnetic_order": "none"}, "notes_on_the_results": {"notes": ["Relaxing moves the nearest atoms: 4 Ni by 0.07 to 0.17 Å inwards; 5 Ti by 0.10 to 0.26 Å inwards.", "A learned potential (PET-OMat) gave DFT its first guess, and found no other low minimum by pushing the atoms around this vacancy.", "It came out with a moment of 2.7 μB, which isn't settled, since r²SCAN gives false moments to some non-magnetic metals.", "The remaining notes are on the crystal's structure and ground state.", "Learned potentials relaxed some other structures of this formula and put them higher, and DFT didn't calculate them, so one may still be lower."]}, "run_times": {"this_property": ["The learned potential PET-OMat, relaxations of a supercell with a vacancy (47 atoms, 1 defect position): 22 s on 16 vCPUs (Intel Xeon).", "r²SCAN relaxation in a fixed cell, 3 runs (3×3×3 k-mesh): from 19 s (48 atoms, 4 steps) to 49 s (47 atoms, spin-polarised, 4 steps) on 16 vCPUs (AMD EPYC), summing to 94 s.", "r²SCAN single point, 6 runs (47 atoms, spin-polarised): from 35 s (3×3×3 k-mesh) to 8.4 min (6×6×6 k-mesh) on 16 vCPUs, summing to 18 min.", "r²SCAN single point, 2 runs (12 atoms): 11 s (108 k-points) and 19 s (864 k-points) on 4 vCPUs.", "Together these used 5.2 vCPU-hours.", "Its runs, timed or not, include those on the perfect crystal, but not any shared ones behind its element's energy."]}}